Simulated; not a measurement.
{"formula": "Rb2PtSeS", "space_group": "Imm2", "property": "band gap under pressure", "method": {"name": "r²SCAN+rVV10, from cells of slightly less and more volume with the shape and atoms relaxed, at 0 K", "program": "dft", "known_error": "In our tests of r²SCAN on nine mostly stiff crystals without moments, the gap's dE/d ln V was on average 1.0 eV from the measured one and its dE/dP 7 meV per GPa, though a soft crystal's error per GPa can be many times that."}, "notes": ["The slopes leave out spin–orbit coupling, which can change them.", "The remaining notes are on the crystal's structure and ground state.", "The gap in r²SCAN+rVV10 is typically 20 to 30% too narrow, by our tests."], "caution": "Some of these results are doubtful; see the notes after them.", "values": {"gap_slope_with_pressure_meV_per_GPa": 12.8, "gap_slope_with_log_volume_eV": -0.46, "least_direct_gap_slope_with_log_volume_eV": -1.15, "hydrostatic_bulk_modulus_GPa": 35.9}, "structure": {"cell": {"a": 3.703, "b": 9.926, "c": 7.409}, "sites": [["Rb", "4d", 0, 0.1936, 0], ["Pt", "2a", 0, 0, 0.4792], ["Se", "2b", 0, 0.5, 0.2019], ["S", "2b", 0, 0.5, 0.7761]], "relaxed_in": "r²SCAN+rVV10", "starting_structure": "a calculated one from the Open Quantum Materials Database"}, "ground_state": {"method": "r²SCAN+rVV10", "program": "dft", "energy_above_hull_meV_per_atom": 6, "band_gap_eV": 1.37, "band_gap_with_spin_orbit_eV": 1.32, "magnetic_order": "none"}, "notes_on_the_results": {"notes": ["With 2% less and more volume (steps of 0.02 in ln V), and the shape and atoms relaxed, the pressure changes by +0.75 and −0.68 GPa, which is a bulk modulus of 35.9 GPa. Each 1% of volume changes a by 0.14%, b by 0.41% and c by 0.45%.", "The r²SCAN+rVV10 gap changes by +9 meV when squeezed and by −9 meV when stretched, so dE/d ln V is −0.46 eV and dE/dP is 12.8 meV per GPa.", "The least direct gap changes by +23 meV when squeezed and by −23 meV when stretched, so its dE/d ln V is −1.15 eV and its dE/dP is 31.9 meV per GPa.", "A slope of under 1 eV in the volume is within the method's error, so even its sign is unsure."]}, "run_times": {"this_property": ["r²SCAN+rVV10 relaxation in a fixed cell, 6 runs (5 atoms, 288 k-points): from 8 s (2 steps) to 18 s (4 steps) on 16 vCPUs (Intel Xeon), summing to 79 s.", "r²SCAN+rVV10 single point with band energies, 3 runs (5 atoms, 72 k-points, bands at 60 k-points): 20 s each on 4 vCPUs (Intel Xeon), summing to 60 s.", "Together these used 25 vCPU-minutes."]}}